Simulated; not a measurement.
{"formula": "Tl2MgGeSe4", "space_group": "I-42m", "property": "band gap under pressure", "method": {"name": "r²SCAN+rVV10, from cells of slightly less and more volume with the shape and atoms relaxed, at 0 K", "program": "dft", "known_error": "In our tests of r²SCAN on nine mostly stiff crystals without moments, the gap's dE/d ln V was on average 1.0 eV from the measured one and its dE/dP 7 meV per GPa, though a soft crystal's error per GPa can be many times that."}, "notes": ["The slopes leave out spin–orbit coupling, which can change them.", "The remaining notes are on the crystal's structure and ground state.", "Without spin–orbit coupling, a narrow gap in r²SCAN+rVV10 of a compound of Sb, Te, Hg or Tl can be too wide as well as too narrow.", "With spin–orbit coupling a gap in r²SCAN+rVV10 is usually too narrow, so it needn't be nearer the real one than the gap without."], "values": {"gap_slope_with_pressure_meV_per_GPa": -90.2, "gap_slope_with_log_volume_eV": 2.88, "least_direct_gap_slope_with_log_volume_eV": 2.88, "hydrostatic_bulk_modulus_GPa": 31.9}, "structure": {"cell": {"a": 8.029, "c": 6.583}, "sites": [["Tl", "4c", 0, 0.5, 0], ["Mg", "2a", 0, 0, 0], ["Ge", "2b", 0, 0, 0.5], ["Se", "8i", 0.1642, 0.1642, 0.2754]], "relaxed_in": "r²SCAN+rVV10", "starting_structure": "a calculated one, made by putting other elements into a structure from the Materials Project or the Crystallography Open Database and relaxing it with the learned potential PET-OMat"}, "ground_state": {"method": "r²SCAN+rVV10", "program": "dft", "energy_above_hull_meV_per_atom": 0, "band_gap_eV": 0.84, "band_gap_with_spin_orbit_eV": 0.63, "magnetic_order": "none"}, "notes_on_the_results": {"notes": ["With 2% less and more volume (steps of 0.02 in ln V), and the shape and atoms relaxed, the pressure changes by +0.67 and −0.61 GPa, which is a bulk modulus of 31.9 GPa. Each 1% of volume changes a by 0.40% and c by 0.20%.", "The r²SCAN+rVV10 gap changes by −60 meV when squeezed and by +55 meV when stretched, so dE/d ln V is 2.88 eV and dE/dP is −90.2 meV per GPa.", "The gap stays direct, so the least direct gap has nearly the same slope."]}, "run_times": {"this_property": ["r²SCAN+rVV10 relaxation in a fixed cell, 5 runs (8 atoms, 192 k-points): from 7 s (1 step) to 40 s (3 steps) on 16 vCPUs (Intel Xeon), summing to 76 s.", "r²SCAN+rVV10 single point with band energies, 3 runs (8 atoms, 5×5×5 k-mesh, bands at 38 k-points): 15 to 24 s each on 4 vCPUs (Intel Xeon), summing to 56 s.", "Together these used 24 vCPU-minutes."]}}